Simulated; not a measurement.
{"formula": "TlPaSe3", "space_group": "R-3", "property": "relaxed structure and formation energy", "method": {"name": "r²SCAN+rVV10", "program": "dft", "known_error": "On compounds of Pa to Cm in our tests, with or without rVV10, it missed over 50 measured formation enthalpies by 0.07 to 0.08 eV per atom and 147 volumes by 2.2% on average. Its competing phases and elements may have used any of our builds. Put on one zero, their energies agreed within 0.13 meV per atom in nine of ten, but about one magnetic run in fifty ended in another state."}, "notes": ["The values with spin–orbit coupling rest on a further run, with no atom moved. All the others leave it out. With Pa to Cm we haven't tested the coupling's effect on the formation energy against measurement, and it can differ much between functionals and between programs.", "The hull is built from a list of measured and predicted phases of these elements, in the same method. Most of those were relaxed by a learned potential and then loosely by DFT, which in a few left the potential's cell as it was.", "In our tests the cohesive energies of Th to Cm missed by up to 1 eV per atom.", "Without spin–orbit coupling, which lowers free atoms of Tl, Pb, Bi and Po, the cohesive energy is too high.", "Few compounds of Pa have been made, so a missing competing phase is likelier than usual.", "Protactinium has no stable isotope, so this crystal is radioactive.", "Without spin–orbit coupling, a narrow gap in r²SCAN+rVV10 of a compound of Sb, Te, Hg or Tl can be too wide as well as too narrow.", "With spin–orbit coupling a gap in r²SCAN+rVV10 is usually too narrow, so it needn't be nearer the real one than the gap without."], "structure": {"cell": {"a": 7.354, "c": 20.799}, "sites": [["Tl", "6c", 0, 0, 0.133], ["Pa", "6c", 0, 0, 0.336], ["Se", "18f", 0.0045, 0.403, 0.9217]], "relaxed_in": "r²SCAN+rVV10", "before_relaxation": {"source": "a guess, made by putting other elements into another crystal's structure, and relaxing or resizing it with learned potentials", "space_group": "R-3", "cell": {"a": 7.342, "c": 22.152}, "sites": [["Tl", "6c", 0, 0, 0.1369], ["Pa", "6c", 0, 0, 0.3358], ["Se", "18f", 0.0053, 0.3903, 0.9279]]}}, "values": {"formation_energy_eV_per_atom": -1.196, "energy_above_hull_meV_per_atom": 12, "cohesive_energy_eV_per_atom": 4.66, "band_gap_eV": 0.88, "gap_is_direct": true, "least_direct_gap_eV": 0.88, "density_g_per_cm3": 6.88, "volume_Å3_per_atom": 32.47, "magnetic_order": "none", "formation_energy_with_spin_orbit_eV_per_atom": -1.182, "band_gap_with_spin_orbit_eV": 0.7, "least_direct_gap_with_spin_orbit_eV": 0.73, "dimensions_of_bonding": 3, "is_polar": false, "nearest_neighbours_Å": {"Pa–Se": 2.76, "Tl–Se": 3.16}, "neighbours": {"Tl": "6 Se (3 at 3.16 and 3 at 3.37 Å) [TlSe₆ octahedron, angles 69 to 108°]", "Pa": "6 Se (3 at 2.76 and 3 at 2.78 Å) [PaSe₆ octahedron, angles 80 to 105°]", "Se": "2 Pa at 2.76 and 2.78 Å (100° apart) and 2 Tl at 3.16 and 3.37 Å"}, "lowest_mixture_of_other_formulas": [{"formula": "TlPa2Se5", "space_group": "I4/mcm", "share_of_atoms": 0.4, "formation_energy_eV_per_atom": -1.406, "structure_is_from": "Alexandria"}, {"formula": "Tl3PaSe4", "space_group": "Cmmm", "share_of_atoms": 0.4, "formation_energy_eV_per_atom": -0.936, "structure_is_from": "Alexandria"}, {"formula": "PaSe3", "space_group": "P2_1/m", "share_of_atoms": 0.2, "formation_energy_eV_per_atom": -1.356, "structure_is_by_analogy": true}], "energy_above_that_mixture_meV_per_atom": 12}, "notes_on_the_results": {"notes": ["DFT reaches this structure both by itself and after a learned potential has taken the relaxation's first steps. No distortion of lower symmetry was looked for, except any that an order of spins or orbitals brings, so the crystal may be unstable against one.", "Through its 6 Se, Tl shares a face with 1 Pa, edges with 3 Tl, and corners with 9 Pa. Through its 6 Se, Pa shares a face with 1 Tl, edges with 3 Pa, and corners with 9 Tl.", "The formation energy is relative to hcp Tl, tetragonal Pa and trigonal Se.", "Another structure of this formula, one from Alexandria in space group C2/c, lies 7 meV per atom above the crystal.", "No moments survive from a start with parallel spins.", "The band gap is direct, at the zone-boundary point k = (0, 0, 1.5). Here k is in the reciprocal axes of the conventional cell.", "Spin–orbit coupling changes the gap by at most a third, and on average narrows the direct gaps by under a third of the least one, so the bands are taken not to be inverted by it."]}, "run_times": {"relaxation_and_ground_state": ["The learned potential PET-MAD, first guess at the structure, which DFT may not use (10 atoms): 8 s on 4 vCPUs (AMD EPYC).", "r²SCAN+rVV10 single point, 4 runs (10 atoms): from 12 s (50 k-points) to 21 s (25 k-points, spin-polarised) on 4 vCPUs (Intel Xeon), summing to 70 s.", "r²SCAN+rVV10 relaxation, 3 runs (10 atoms): from 17 s (25 k-points, 4 steps) to 33 s (32 k-points, 9 steps) on 4 vCPUs (Intel Xeon), summing to 69 s.", "r²SCAN+rVV10 relaxation, 2 runs (10 atoms, 2 steps): 6 s (4×4×4 k-mesh) and 9 s (5×5×5 k-mesh) on 16 vCPUs (Intel Xeon).", "r²SCAN+rVV10 single point with band energies, 2 runs (10 atoms, 81 k-points): 13 s (bands at 89 k-points) and 13 s (bands at 34 k-points) on 16 vCPUs (Intel Xeon).", "r²SCAN+rVV10 single point with band energies (10 atoms, 81 k-points, bands at 19 k-points): 22 s on 4 vCPUs (Intel Xeon).", "r²SCAN+rVV10+SOC single point with band energies, 2 runs (10 atoms, 50 k-points): 19 s (bands at 10 k-points) and 20 s (with a search for the band edges over many further k-points) on 16 vCPUs (Intel Xeon).", "Together these used 33 vCPU-minutes."]}}